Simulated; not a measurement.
{"formula": "Pr3AsS5Cl2", "space_group": "Cc", "property": "effective masses", "method": {"name": "r²SCAN without spin–orbit coupling or phonons, as the bare bands' conductivity masses, averaged over each edge's carriers at 300 K", "program": "Our DFT code and BoltzTraP2 26.3.1", "known_error": "We have no test with 4f electrons in the core, and in our tests against HSE06 with spin–orbit coupling, r²SCAN's mean masses were 8% off for the electrons of 12 semiconductors and 13% off for the holes of nine, which were mostly too light."}, "notes": ["A carrier's mass is the harmonic mean over directions.", "The distance to the next band is the least at one k-point, among the states within 0.1 eV of the edge.", "Real 4f levels, which are left out, can lie within the gap, and then take the place of a band edge.", "Coordinates of k are in the reciprocal axes of the conventional cell.", "The remaining notes are on the crystal's structure and ground state.", "Pr is calculated as trivalent, with its 4f electrons held in the core, so their moment and levels are left out. Its PAW file is pslibrary's, regenerated with an added f projector that was set by agreement with VASP.", "The gap in r²SCAN is usually too narrow, but the 4f levels that are left out, above all Pr's and Tb's, can really lie inside a wide gap, and make the real one narrower still."], "caution": "Some of these results are doubtful; see the notes after them.", "structure": {"cell": {"a": 22.158, "b": 6.982, "c": 7.1, "beta": 98.95}, "sites": [["Pr", "4a", 0, 0.2025, 0], ["Pr", "4a", 0.1533, 0.208, 0.6494], ["Pr", "4a", 0.2997, 0.2105, 0.1339], ["As", "4a", 0.4536, 0.1902, 0.9435], ["S", "4a", 0.0304, 0.4235, 0.6646], ["S", "4a", 0.0736, 0.0546, 0.3287], ["S", "4a", 0.2295, 0.0553, 0.3947], ["S", "4a", 0.3864, 0.0499, 0.4705], ["S", "4a", 0.4187, 0.4164, 0.1294], ["Cl", "4a", 0.1606, 0.3925, 0.0153], ["Cl", "4a", 0.2845, 0.3993, 0.7682]], "relaxed_in": "r²SCAN", "starting_structure": "a calculated one from the Materials Project"}, "values": {"electron_mass_mₑ": 1.8, "electron_masses_by_direction_mₑ": {"at 22° from the normal to the ab plane": 2.8, "across that direction": 1.5}, "electron_density_of_states_mass_mₑ": 1.7, "effective_density_of_conduction_states_at_300_K_per_cm3": 5.4e+19, "conduction_bottom_at": "zone-boundary point k = (1, 0, 0)", "distance_to_the_next_conduction_band_eV": 0.27, "hole_mass_mₑ": 2.9, "hole_masses_by_direction_mₑ": {"at 11° from [10−1]": 1.4, "at 27° from the normal to the ab plane": 5.0, "along b": 8.0}, "hole_density_of_states_mass_mₑ": 4.1, "effective_density_of_valence_states_at_300_K_per_cm3": 2.1e+20, "valence_top_at": "Γ", "distance_to_the_next_valence_band_eV": 0.0}, "ground_state": {"method": "r²SCAN", "program": "our DFT code", "energy_above_hull_meV_per_atom": 0, "magnetic_order_without_4f_moments": "none"}, "notes_on_the_results": {"notes": ["HSE06 puts the valence top at zone-boundary point k = (1, 0, 0), so the holes' masses may differ from these."]}, "run_times": {"this_property": ["Our DFT code, r²SCAN single point with band energies, 5 runs (22 atoms, 25 k-points): from 24 s (bands at 36 k-points) to 2.1 min (bands at 320 k-points) on 16 vCPUs (AMD EPYC), summing to 6.2 min.", "Our DFT code, r²SCAN single point with band energies (22 atoms, 25 k-points, bands at 1 k-point): 22 s on 4 vCPUs (AMD EPYC).", "BoltzTraP2, band interpolation and Boltzmann transport (22 atoms, 6 bands, 508 irreducible k-points): 4 s on 4 vCPUs (Intel Xeon).", "Together these used 1.7 vCPU-hours."]}}